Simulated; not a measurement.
{"formula": "Y4RuSn", "space_group": "C2/c", "property": "Mössbauer parameters", "of": {"nucleus": "119Sn"}, "method": {"name": "r²SCAN", "program": "dft", "known_error": "In our tests its isomer shifts missed 27 measured ones by 0.12 mm/s on average, and its splittings were typically a quarter off, and too large for tin(II)."}, "notes": ["The parameters are for atoms at rest. Velocities are for the γ ray of 23.87 keV. The splitting has the sign of eQVzz, for the excited level's tabulated quadrupole moment Q of −132 mb (Stone, IAEA, INDC(NDS)-0833, 2021).", "The hyperfine field rests on the calculated magnetic order, leaves out its orbital and dipolar parts, and isn't given as a value. At Sb in Pd₂MnSb it was 15% too large (Phys. Rev. C 13, OSTI 7362589).", "The isomer shift is against CaSnO₃ or SnO₂, from the density at the nucleus by a straight line that is fitted to the measured shifts of 27 sites. How well it ranks similar crystals hasn't been tested.", "Spin–orbit coupling is left out, which can move the gradients at and beside Sn. In our tests it moved some heavy elements' by next to nothing, and Bi's in Bi₂Se₃ by over half.", "The gradients are those of the magnetic state, whose order, uneven filling of the orbitals or slight distortion can give a site a gradient or an asymmetry that the structure's symmetry forbids."], "caution": "The crystal's structure or ground state is in some doubt; see the notes after the results.", "structure": {"cell": {"a": 9.002, "b": 13.468, "c": 6.214, "beta": 116.83}, "sites": [["Y", "8f", 0.112, 0.1705, 0.0724], ["Y", "8f", 0.2196, 0.4323, 0.3285], ["Ru", "4e", 0, 1.0001, 0.25], ["Sn", "4e", 0, 0.6296, 0.25]], "relaxed_in": "r²SCAN", "starting_structure": "a calculated one from the Alexandria database"}, "values": {"sites": {"Sn": {"isomer_shift_mm_per_s": 1.81, "quadrupole_splitting_mm_per_s": -1.18, "Vzz_1e21_V_per_m2": 14.2, "asymmetry": 0.07, "Vzz_axis": "at 68° to its shortest bond (to Y)", "contact_hyperfine_field_T": null}}}, "ground_state": {"method": "r²SCAN", "program": "dft", "energy_above_hull_meV_per_atom": 58, "magnetic_order": "ferromagnetic", "kind_of_order_is_decided_in_this_method": false}, "notes_on_the_results": {"notes": ["At Sn the calculation gives a contact hyperfine field of +3.7 T, counted as positive along the crystal's net spin moment.", "By Löwdin's projections, Sn's valence shell holds 1.39 s and 3.38 p electrons, of which the p orbital along the axis of Vzz holds 1.07 electrons, and the two across it 1.16 each on average. These counts move charge from anions to cations, so they compare only between sites with like neighbours, and to about 0.03 electron. In our tests an imbalance of under 0.2 electron followed the gradient poorly. In a few test crystals an s electron was worth about +3.6 mm/s of shift, and a p electron −0.4.", "The remaining notes are on the crystal's structure and ground state.", "DFT often gives a metal weak moments that the real one lacks, so this one's may not be real."]}, "run_times": {"this_property": ["r²SCAN single point with electric field gradients, 2 runs (12 atoms, spin-polarised): 59 s (288 k-points) and 2.2 min (576 k-points) on 16 vCPUs (AMD EPYC).", "r²SCAN single point (12 atoms, 288 k-points, spin-polarised): 99 s on 16 vCPUs (AMD EPYC).", "Together these used 78 vCPU-minutes."]}}